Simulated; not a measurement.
{"formula": "TbPtP", "space_group": "P-6m2", "property": "orbital make-up of the electronic states", "method": {"name": "r²SCAN, with Löwdin's projections of the states", "program": "our DFT code", "known_error": "In our tests on 61 crystals, our DFT code and VASP agreed within 0.05 eV on a centre and 1 point on a share nine times in ten, but another choice of orbitals often changes a share by 10 to 60% of itself, and typically moves a centre by 0.1 eV, or by 0.3 for an early metal's d and 0.7 for a metal's p."}, "notes": ["Our DFT code projects the states on free atoms' orbitals, made orthogonal by Löwdin's method, and our own script averages over energy, so counts and shares are approximate.", "A shell's centre is the mean energy of the middle 80% of its filled states, over all its element's atoms, and its marks are the means around their 10% and 90% points. Its count includes its share of the bonds, so a formally empty shell has one too.", "Energies are from the Fermi level, and states are counted down to −12 eV, or −17 for Tb 5d and P 3p. A shell may have gaps between its marks, so its centre is a mean and needn't be a level. Weight in a distant band can pull a mark far out, and the centre too.", "Densities of states are of both spins, and are converged to about 5%, except beside narrow peaks and in dips. Those at the Fermi level are averaged over about 0.1 eV, so beside a steep edge they take in its tail.", "The rest of the states lies in shells that aren't named, such as most elements' outer s, or in no orbital, as between the atoms. Most metals' empty p shells aren't projected on, so their neighbours' counts and shares take in part of that weight.", "The d shell of Tb is wide enough to take in part of the neighbours' states, so its weight in the filled states and at the Fermi level can be too high.", "These states are calculated without spin–orbit coupling, which would split Pt 5d.", "The remaining notes are on the crystal's structure and ground state.", "Tb is calculated as trivalent, with its 4f electrons held in the core, so their moment and levels are left out. Its PAW file is pslibrary's, regenerated with an added f projector that was set by agreement with VASP.", "The ground state's values with spin–orbit coupling are our DFT code's without it, plus the changes that VASP finds in r²SCAN, since our DFT code can't add it with our PAW files that hold 4f electrons in the core."], "caution": "The crystal's structure or ground state is in some doubt; see the notes after the results.", "values": {"filled_shells": {"Tb 5d": {"electrons_per_atom": 2.1, "centre_eV": -3.18, "lower_mark_eV": null, "upper_mark_eV": -0.4}, "Pt 5d": {"electrons_per_atom": 8.9, "centre_eV": -4.01, "lower_mark_eV": -6.1, "upper_mark_eV": -1.8}, "P 3p": {"electrons_per_atom": 3.8, "centre_eV": -4.1, "lower_mark_eV": -6.7, "upper_mark_eV": -1.0}}, "states_at_the_fermi_level_per_eV_per_atom": 0.37, "mean_states_per_eV_per_atom_in_ranges_from_the_fermi_level": {"−1.5 to 0 eV": 0.52, "−0.3 to 0 eV": 0.41, "0 to 0.3 eV": 0.32, "0 to 1.5 eV": 0.38}, "shares_at_the_fermi_level_percent": {"Tb 5d": 51, "P 3p": 17, "Pt 5d": 16, "the rest": 17}, "states_at_the_fermi_level_per_eV_per_atom_of_its_element": {"Tb 5d": 0.57, "Pt 5d": 0.18, "P 3p": 0.19}}, "structure": {"cell": {"a": 4.109, "c": 3.914}, "sites": [["Tb", "1a", 0, 0, 0], ["Pt", "1d", "1/3", "2/3", 0.5], ["P", "1f", "2/3", "1/3", 0.5]], "relaxed_in": "r²SCAN", "starting_structure": "a calculated one from the Materials Project"}, "ground_state": {"method": "r²SCAN", "program": "our DFT code", "energy_above_hull_meV_per_atom": 0, "magnetic_order_without_4f_moments": "none"}, "notes_on_the_results": {"notes": ["Part of Tb 5d lies far down, among the s bands, which pull its lower mark down to −8.7 eV, so that isn't given as a value.", "Within 1.5 eV of the Fermi level the density of states, per eV and atom and averaged over about 0.1 eV, is highest (0.89) at −1.45 eV. It stays above half of that from −2.93 to −0.73 eV, which reaches beyond those 1.5 eV. Within 1.5 eV of the Fermi level it is lowest (0.26) at +0.45 eV.", "The remaining notes are on the crystal's structure and ground state.", "Only estimates put some other structures of this formula higher, so one may still be lower. They rest on stored DFT results in VASP's r²SCAN, shifted by a fit to the scale of our DFT code's r²SCAN. Only the shift depends on structures that a learned potential relaxed."]}, "run_times": {"this_property": ["Our DFT code, r²SCAN single point with density of states (3 atoms, 900 k-points, 5,508-point k-mesh for the density of states): 55 s on 4 vCPUs (Intel Xeon)."]}}